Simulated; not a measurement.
{"formula": "Cu2Mg(PO4)2", "space_group": "P1", "property": "dielectric response", "method": {"name": "r²SCAN finite displacements for the vibrations and the Born charges, by forces and Berry phases, and HSE06 perturbation theory for the electronic permittivity, at 0 K, in its magnetic order", "program": "dft", "known_error": "In our tests of this method on magnetic insulators in which HSE06 gave a value, most of them with a U, the electronic permittivity was typically 5% from the measured one (12 crystals, whose mean errors reached 10%), and the static one typically 7% (15, many measured at room temperature, whose mean errors reached 21%)."}, "notes": ["Perturbation theory here doesn't take r²SCAN with spin, so the electronic permittivity is HSE06's, on the same structure.", "The indices and the reflectance, at normal incidence, hold well below the gap and above the vibrations, and the polarisability is by Clausius and Mossotti's relation. A single permittivity is a mean over directions, and the single index and the reflectance follow from the mean electronic permittivity. The principal indices are listed lowest first, and the birefringence is their spread.", "Tensors have x along a and y in the plane of a and b, and a Born tensor is that of the atom at its site's listed position, with a row for each direction of the field. An element's sites are numbered in the structure's order.", "The listed frequencies are harmonic, at Γ and transverse, with each degenerate set given once. Stability away from Γ wasn't calculated.", "The static permittivity is for a cell that keeps its shape, so it leaves out any part from a piezoelectric strain.", "The remaining notes are on the crystal's structure and ground state.", "r²SCAN can choose the wrong magnetic order, or give one to a crystal that really has none."], "caution": "Some of these results are doubtful; see the notes after them.", "structure": {"cell": {"a": 4.838, "b": 5.284, "c": 6.295, "alpha": 71.94, "beta": 87.13, "gamma": 68.82}, "sites": [["Cu", "1a", 0, 0, 0], ["Cu", "1a", 0.2766, 0.2213, 0.3136], ["Mg", "1a", 0.5619, 0.4709, 0.6246], ["P", "1a", 0.6386, 0.5678, 0.0946], ["P", "1a", 0.9191, 0.8675, 0.5409], ["O", "1a", 0.0443, -0.0048, 0.3145], ["O", "1a", 0.1273, 0.5664, 0.6561], ["O", "1a", 0.429, 0.8691, 0.9736], ["O", "1a", 0.5128, 0.4417, 0.3176], ["O", "1a", 0.6097, 0.8648, 0.4896], ["O", "1a", 0.6656, 0.3703, 0.9507], ["O", "1a", 0.8892, 0.0694, 0.6819], ["O", "1a", 0.9461, 0.5703, 0.1473]], "relaxed_in": "r²SCAN", "starting_structure": "a calculated one from the Materials Project"}, "values": {"static_permittivity": 7.39, "electronic_permittivity": 3.04, "ionic_permittivity": 4.34, "refractive_index": 1.74, "principal_refractive_indices": [1.697, 1.728, 1.806], "birefringence": 0.109, "reflectance_below_the_gap": 0.074, "electronic_polarisability_Å3_per_formula_unit": 13.8, "static_permittivity_tensor": [[8.13, 0.77, -0.01], [0.77, 7.6, 0.28], [-0.01, 0.28, 6.42]], "electronic_permittivity_tensor": [[3.15, -0.1, 0.11], [-0.1, 3.05, -0.05], [0.11, -0.05, 2.93]], "born_charges_e": [{"site": "Cu1", "mean": 2.3, "tensor": [[2.16, -0.15, 0.04], [-0.49, 2.33, 0.31], [0.23, 0.2, 2.42]]}, {"site": "Cu2", "mean": 1.9, "tensor": [[2.49, -0.05, 0.35], [-0.01, 1.92, -0.31], [0.17, -0.43, 1.3]]}, {"site": "Mg", "mean": 2.21, "tensor": [[2.06, -0.03, 0.19], [-0.12, 2.24, -0.05], [0.16, -0.03, 2.33]]}, {"site": "P1", "mean": 3.65, "tensor": [[4.01, -0.67, -0.39], [-0.02, 3.84, 0.09], [0.2, 0.15, 3.12]]}, {"site": "P2", "mean": 3.75, "tensor": [[3.98, 0.41, -0.29], [-0.37, 3.29, -0.2], [0.03, 0.63, 3.99]]}, {"site": "O1", "mean": -1.7, "tensor": [[-1.57, -0.31, 0.69], [-0.25, -1.17, -0.1], [0.59, 0.09, -2.36]]}, {"site": "O2", "mean": -1.64, "tensor": [[-1.65, 0.23, -0.09], [0.49, -1.84, 0.36], [-0.2, 0.21, -1.42]]}, {"site": "O3", "mean": -1.76, "tensor": [[-1.92, 0.86, -0.14], [0.64, -2.22, 0.35], [-0.15, 0.24, -1.14]]}, {"site": "O4", "mean": -1.66, "tensor": [[-1.92, -0.33, 0.63], [-0.17, -1.29, 0.01], [0.28, 0.07, -1.78]]}, {"site": "O5", "mean": -1.77, "tensor": [[-2.55, 0.02, -0.4], [0.12, -1.42, 0.3], [-0.49, 0.2, -1.35]]}, {"site": "O6", "mean": -1.78, "tensor": [[-1.3, 0.35, 0.04], [0.08, -2.4, -0.5], [-0.15, -0.43, -1.64]]}, {"site": "O7", "mean": -1.81, "tensor": [[-1.17, -0.29, -0.36], [-0.07, -1.88, -0.49], [-0.28, -1.05, -2.38]]}, {"site": "O8", "mean": -1.7, "tensor": [[-2.62, -0.03, -0.28], [0.17, -1.38, 0.24], [-0.38, 0.14, -1.09]]}], "infrared_active_frequencies_cm-1": [93, 131, 138, 168, 181, 202, 212, 218, 246, 259, 274, 284, 293, 321, 365, 390, 407, 414, 424, 451, 491, 523, 560, 576, 603, 612, 626, 633, 921, 938, 953, 975, 988, 1022, 1080, 1131], "permittivity_that_each_adds": [0.8, 0.1, 0.07, 0.34, 0.08, 0.02, 0.06, 0.03, 0.15, 0.36, 0.03, 0.14, 0.25, 0.28, 0.06, 0.19, 0.08, 0.12, 0.04, 0.03, 0.01, 0.03, 0.08, 0.02, 0.13, 0.02, 0.05, 0.09, 0.11, 0.08, 0.01, 0.16, 0.16, 0.02, 0.08, 0.07], "other_optical_frequencies_cm-1": [], "highest_polar_longitudinal_frequency_cm-1": 1203}, "ground_state": {"method": "r²SCAN", "program": "dft", "energy_above_hull_meV_per_atom": 4, "magnetic_order": "antiferromagnetic"}, "notes_on_the_results": {"notes": ["Of the 4.34 that the ions add to the mean permittivity, 0.80 comes from the vibration at 93 cm⁻¹ (kinetic energy 74% Cu and 20% O) and 0.36 from that at 259 cm⁻¹ (59% O and 33% Cu). The polar vibrations' mean frequency, weighted by what each adds and taken over inverse squares, is 177 cm⁻¹.", "The lowest optical vibration's kinetic energy is 74% Cu and 20% O, and the highest one's 60% O and 40% P.", "Where the gap without exact exchange is narrow or closed, as it is here, HSE06's electronic permittivity can be far off.", "For comparison, the crystal was relaxed again and calculated wholly in PBEsol, with a U of 7 eV on Cu. Its volume there is 0.3% larger. Its gap on the k-mesh is then 1.99 eV. That gives a mean electronic permittivity of 3.73 and a static one of 8.15, with the lowest vibration at 99 cm⁻¹. That relaxation, and any run in PBEsol with phonons or Berry phases, count in this record's times, but not in its values.", "The remaining notes are on the crystal's structure and ground state.", "Learned potentials relaxed some other structures of this formula and put them higher, and DFT didn't calculate them, so one may still be lower.", "Without a U, the gap in r²SCAN of a compound with moments on an open d shell can be several times too narrow."]}, "run_times": {"this_property": ["r²SCAN finite-difference Γ-point phonons with their ground state (26 atoms, 96 k-points, spin-polarised): 52 min on 16 vCPUs (AMD EPYC).", "r²SCAN single point with Berry-phase polarisation, 79 runs (26 atoms, 210 k-points, spin-polarised): 55 s to 4.8 min each on 16 vCPUs, summing to 1.8 h.", "HSE06 single point (26 atoms, 36 k-points, spin-polarised): 2.0 min on 16 vCPUs (AMD EPYC).", "HSE06 DFPT permittivity and Born charges with their ground state (26 atoms, 36 k-points, further k-points of its own for the field's response, spin-polarised): 11 min on 32 vCPUs (AMD EPYC).", "PBEsol+U single point, 3 runs (26 atoms, spin-polarised): from 13 s (36 k-points) to 40 s (150 k-points) on 16 vCPUs (AMD EPYC), summing to 67 s.", "PBEsol+U search for the lowest filling of the orbitals (26 atoms, 12 k-points, spin-polarised, light settings): 20 s on 4 vCPUs (AMD EPYC).", "PBEsol+U relaxation (26 atoms, 36 k-points, spin-polarised, 7 steps): 29 s on 16 vCPUs (AMD EPYC).", "PBEsol+U single point with band energies, 2 runs (26 atoms, 150 k-points, spin-polarised): 48 s (bands at 46 k-points) and 84 s (bands at 156 k-points) on 16 vCPUs (AMD EPYC).", "PBEsol+U DFPT Γ-point phonons, permittivity and Born charges with their ground state (26 atoms, 60 k-points, further k-points of its own for the field's response, spin-polarised): 3.5 min on 16 vCPUs (AMD EPYC).", "Together these used 50 vCPU-hours."]}}